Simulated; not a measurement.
{"material": "ZrSi on InGaAs₂(001)", "family": "semiconductors under one contact", "design": {"semiconductor": "InGaAs2", "face": "(001)", "contact": "ZrSi"}, "name": "ZrSi on InGaAs₂(001)", "semiconductor": "InGaAs2", "semiconductor_face": "(001)", "contact": "ZrSi", "contact_structure": "FeB type", "contact_space_group": "Pnma", "spin": "none, so any magnetic order is left out", "terminating_element": null, "segregated_element": null, "method": "Periodic cells of alternating semiconductor and contact, each with two interfaces and its own orientation of the contact, which takes the strain. The learned potential PET-MAD chose each cell's endings and arrangement. Our DFT code then relaxed all but the semiconductor's middle in r²SCAN (PAW, 480 eV). A barrier joins r²SCAN's Fermi level to the bulk's HSE06 band edges through the electrostatic potential in that middle, with spin–orbit coupling in the valence edge. It and the interface energy are means of the cell's two interfaces. The interface energy is against the bulk semiconductor and the strained contact, whose strain energy is the learned potential's, at the chemical potentials given, which are in the middle of any range that is left free, and against the pure element for any added atoms. That with no reservoir has each cell at the potentials that favour it least, of those that the two crystals allow with the difference between the two mixed elements held as given. A relaxation has settled once its forces are under 0.12 eV/Å and the next step promises under 0.03 eV, or once they are under 0.35 eV/Å and two steps have gained under 0.03 eV.", "check_against_measurements": {"summary": "The calculated electron barriers were compared with 84 published values, for cleanly laid metals and a few silicides on 16 semiconductors, and their difference between two semiconductors under one contact was 0.42 eV off (root mean square), or 0.38 eV without two partly finished cases. Diamond, SiC, GaN and ZnO were then set aside, as their barriers had been 0.6 to 1.2 eV off in separate checks of changing the contact, and on the other eleven it was 0.30 eV off, against 0.58 eV for predicting none, with barriers that were 0.16 eV too low on average, and nearly 0.4 eV on ZnS, ZnTe and CdTe. The difference between two contacts on one III–V crystal was worse than predicting none, and so was that between two nitrides or other such compounds on Si or Ge. On Ge, counting a later comparison, six of the seven contacts that were calculated under 0.35 eV measure 0.49 to 0.60. The ordered alloys, InAs, GaSb, AlSb, AlP, BP, BAs, BeTe, CdSe, the polar faces of CdS, compound contacts on any of these but Si and Ge, hole barriers, interface energies and the effect of changing the face are unchecked.", "properties": {"electron barrier": {"bar": "missed, with an error in a change of 0.42 eV, against a bar of 0.40 and 1.50 for predicting no change, once two partly finished cases are counted", "least_change_taken_as_resolved": "0.45 eV"}}, "failed": {"a barrier's change between two contacts on one III–V crystal": "an error in a change of 0.22 eV, against a bar of 0.40 and 0.17 for predicting no change", "a barrier's change between two nitrides or other such compounds on Si or Ge": "an error in a change of 0.36 eV, against a bar of 0.40 and 0.26 for predicting no change"}}, "notes": ["arsenic's chemical potential is against its layers as r²SCAN relaxed them, which lie much further apart than in grey arsenic", "every interface is clean and at 0 K; the search lets the outer 3 to 4 Å of each crystal mix, which for a reactive metal can take up most or all of the contact, as that may be only 11 Å thick", "the search is short and can miss the lowest arrangement, and the barriers have no image lowering or band bending", "the k-mesh is shifted to leave out the zone's centre, so states at a band's very edge aren't sampled; a negative barrier means that the Fermi level lies in the band, and its size is rough", "VASP supplied the band edges' small steps from the k-mesh to the true extrema, and the spin–orbit shift", "the two mixed elements' chemical potentials differ as the energies of formation of InAs and GaAs do, or as nearly as the contact allows", "InGaAs₂ is an ordered crystal, which stands for the alloy with equal parts"], "caution": "Some of these results are doubtful; see the notes after them.", "electron_barrier_eV": -0.14, "hole_barrier_eV": 0.66, "hse06_band_gap_eV": 0.52, "interface_energy_J_per_m2": 0.46, "interface_energy_with_no_reservoir_J_per_m2": 1.61, "values_are": "means over the cells", "cells_without_a_result": 0, "barrier_standard_error_eV": 0.1, "barrier_standard_error_is": "from the 0.14 eV by which such a contact's cells usually scatter", "chemical_potentials_against_the_elements_eV": {"In": -0.36, "Ga": -0.49, "As": -0.36, "Zr": -0.99, "Si": -0.99}, "cells": [{"contact_face": "(100)", "contact_strains_percent": [4.8, -2.0], "area_angstrom2": 103.5, "formula": "As54Ga24In24Si30Zr42", "electron_barrier_eV": -0.07, "hole_barrier_eV": 0.59, "interface_energy_J_per_m2": 0.55, "rough_electron_barriers_at_the_semiconductors_upper_and_lower_faces_from_the_field_in_its_middle_eV": [0.0, -0.13], "k_mesh": [4, 2, 1], "largest_force_eV_per_angstrom": 0.087, "relaxation_settled": true, "thickest_mixed_layer_angstrom": 2.5, "contact_atoms": 72, "contact_atoms_over_3.6_angstrom_from_the_semiconductors": 48, "structure_from_the_learned_potential": {"lattice_angstrom": [[4.154, 8.308, 0.0], [-8.308, 8.308, 0.0], [0.439, -5.144, 38.124]], "species": ["Si", "Si", "Si", "Si", "Si", "Si", "Si", "Si", "Si", "Si", "Zr", "Zr", "Zr", "Zr", "Zr", "Zr", "Zr", "Zr", "Zr", "Zr", "As", "As", "As", "As", "As", "As", "Zr", "In", "In", "Zr", "In", "In", "In", "In", "As", "As", "As", "As", "As", "As", "Ga", "Ga", "Ga", "Ga", "Ga", "Ga", "As", "As", "As", "As", "As", "As", "In", "In", "In", "In", "In", "In", "As", "As", "As", "As", "As", "As", "Ga", "Ga", "Ga", "Ga", "Ga", "Ga", "As", "As", "As", "As", "As", "As", "In", "In", "In", "In", "In", "In", "As", "As", "As", "As", "As", "As", "Ga", "Ga", "Ga", "Ga", "Ga", "Ga", "As", "As", "As", "As", "As", "As", "In", "In", "In", "In", "In", "In", "As", "As", "As", "As", "As", "As", "Ga", "Ga", "Ga", "Ga", "Ga", "As", "Ga", "As", "As", "As", "As", "As", "Zr", "Zr", "Zr", "Zr", "Zr", "Zr", "Zr", "Zr", "Zr", "Zr", "Si", "Si", "Si", "Si", "Si", "Si", "Si", "Si", "Si", "Si", "Zr", "Zr", "Zr", "Zr", "Zr", "Zr", "Zr", "Zr", "Zr", "Zr", "Si", "Si", "Si", "Si", "Si", "Si", "Si", "Si", "Si", "Si", "Zr", "Zr", "Zr", "Zr", "Zr", "Zr", "Zr", "Zr", "Zr", "Zr"], "cartesian_positions_angstrom": [[-4.356, 4.594, -16.01], [-3.525, 11.234, -16.047], [-1.044, 6.257, -15.978], [-6.884, 9.565, -16.026], [2.286, 7.908, -15.991], [-1.197, 10.762, -15.383], [-2.027, 4.096, -15.343], [-3.698, 15.724, -15.373], [-4.567, 9.093, -15.375], [1.29, 5.764, -15.376], [-3.387, 6.727, -14.562], [-2.502, 13.33, -14.585], [-5.84, 11.664, -14.626], [0.0, 8.36, -14.507], [-0.842, 1.666, -14.512], [-2.916, 10.034, -13.498], [-3.719, 3.354, -13.374], [-5.371, 14.937, -13.43], [-6.299, 8.383, -13.405], [-0.373, 4.969, -13.392], [-1.796, 7.552, -12.642], [-4.985, 5.785, -12.544], [-7.443, 10.876, -12.644], [-4.239, 12.466, -12.676], [1.7, 9.112, -12.458], [-1.955, 4.361, -11.352], [-0.669, 9.408, -11.147], [-3.09, 15.003, -11.1], [1.831, 6.167, -10.667], [-4.295, 4.427, -10.248], [-2.73, 11.468, -10.755], [-6.16, 9.637, -10.5], [-2.151, 6.781, -9.978], [-1.891, 2.053, -10.06], [0.065, 6.291, -8.669], [-0.068, 10.388, -8.677], [-4.44, 6.38, -8.596], [-4.349, 14.493, -8.822], [-4.197, 10.368, -8.792], [0.236, 1.952, -8.671], [-0.01, 12.545, -7.189], [-4.159, 8.438, -7.24], [-4.218, 12.439, -7.411], [0.004, -0.107, -7.345], [0.057, 4.125, -7.337], [0.066, 8.282, -7.209], [-2.141, 12.454, -5.957], [-6.248, 8.303, -5.922], [2.092, 4.159, -5.937], [2.136, 8.317, -5.908], [-2.036, 4.146, -5.951], [-2.058, 8.317, -5.931], [-2.077, 10.385, -4.323], [-2.077, 14.54, -4.323], [-6.231, 10.385, -4.323], [2.077, 6.231, -4.323], [2.077, 10.385, -4.323], [-2.077, 6.231, -4.323], [0.0, 10.385, -2.726], [-4.154, 6.231, -2.726], [-4.154, 10.385, -2.726], [-4.154, 14.54, -2.726], [0.0, 2.077, -2.726], [0.0, 6.231, -2.726], [0.0, 12.462, -1.363], [-4.154, 8.308, -1.363], [-4.154, 12.462, -1.363], [0.0, 0.0, -1.363], [0.0, 4.154, -1.363], [0.0, 8.308, -1.363], [-2.077, 12.462, 0.0], [-6.231, 8.308, 0.0], [2.077, 4.154, 0.0], [2.077, 8.308, 0.0], [-2.077, 4.154, 0.0], [-2.077, 8.308, 0.0], [-2.077, 10.385, 1.597], [-2.077, 14.54, 1.597], [-6.231, 10.385, 1.597], [2.077, 6.231, 1.597], [2.077, 10.385, 1.597], [-2.077, 6.231, 1.597], [0.0, 10.385, 3.195], [-4.154, 6.231, 3.195], [-4.154, 10.385, 3.195], [-4.154, 14.54, 3.195], [0.0, 2.077, 3.195], [0.0, 6.231, 3.195], [0.0, 12.462, 4.557], [-4.154, 8.308, 4.557], [-4.154, 12.462, 4.557], [0.0, 0.0, 4.557], [0.0, 4.154, 4.557], [0.0, 8.308, 4.557], [-2.098, 12.491, 6.011], [-6.218, 8.229, 5.843], [2.104, 4.15, 5.958], [2.092, 8.305, 5.941], [-2.086, 4.159, 5.906], [-2.103, 8.322, 5.946], [-6.452, 10.268, 7.388], [1.866, 10.414, 7.504], [-1.859, 6.218, 7.502], [-2.324, 10.382, 7.579], [2.312, 6.239, 7.573], [-6.032, 6.309, 7.61], [-0.167, 2.133, 9.018], [0.216, 6.352, 9.124], [-0.235, 10.194, 9.119], [-4.526, 10.019, 9.152], [-3.914, 14.969, 9.226], [-3.872, 6.014, 9.209], [0.6, 4.148, 10.089], [-0.437, 12.242, 10.412], [-4.113, 8.047, 10.566], [3.747, 8.641, 10.743], [0.28, 8.311, 10.772], [-5.471, 11.5, 10.866], [-3.042, 13.644, 11.09], [-6.06, 7.707, 12.083], [-2.533, 9.239, 12.115], [0.737, 11.074, 12.336], [3.052, 6.062, 12.35], [-0.19, 4.41, 12.367], [-7.177, 10.228, 12.967], [1.959, 8.553, 13.022], [-4.839, 5.097, 13.04], [-3.951, 11.844, 13.063], [-1.308, 6.88, 13.087], [-4.295, 8.461, 14.1], [-3.452, 15.116, 14.195], [-1.002, 10.153, 14.193], [-1.797, 3.531, 14.266], [1.522, 5.183, 14.286], [-3.114, 6.092, 14.936], [-0.572, 1.133, 14.989], [-5.61, 11.069, 15.012], [0.248, 7.791, 15.022], [-2.292, 12.72, 15.039], [-6.58, 8.927, 15.62], [-3.291, 10.56, 15.632], [2.568, 7.306, 15.66], [0.028, 12.263, 15.66], [-0.793, 5.654, 15.681], [-4.533, 13.12, 16.601], [1.284, 9.815, 16.591], [-5.371, 6.486, 16.568], [0.452, 3.158, 16.611], [-2.058, 8.136, 16.575], [-4.97, 9.817, 17.649], [0.866, 6.508, 17.661], [-1.651, 11.47, 17.649], [-4.118, 16.48, 17.654], [-2.478, 4.842, 17.651], [-6.175, 12.247, 18.606], [-0.354, 8.924, 18.586], [-2.849, 13.907, 18.592], [-1.187, 2.279, 18.605], [-3.683, 7.255, 18.582], [-2.69, 9.424, 19.161], [-5.18, 14.421, 19.174], [0.633, 11.098, 19.169], [-6.013, 7.769, 19.168], [-0.197, 4.454, 19.178], [-3.91, 11.849, 20.108], [1.923, 8.538, 20.125], [-4.74, 5.206, 20.101], [-7.227, 10.2, 20.129], [-1.398, 6.876, 20.1], [-4.322, 8.555, 21.161], [1.502, 5.221, 21.196], [-1.005, 10.21, 21.165], [-3.502, 15.199, 21.173], [-1.832, 3.565, 21.186]]}, "structure_relaxed_in_r2scan": {"lattice_angstrom": [[4.154, 8.308, 0.0], [-8.308, 8.308, 0.0], [0.451, -5.159, 38.082]], "species": ["Si", "Si", "Si", "Si", "Si", "Si", "Si", "Si", "Si", "Si", "Zr", "Zr", "Zr", "Zr", "Zr", "Zr", "Zr", "Zr", "Zr", "Zr", "As", "As", "As", "As", "As", "As", "Zr", "In", "In", "Zr", "In", "In", "In", "In", "As", "As", "As", "As", "As", "As", "Ga", "Ga", "Ga", "Ga", "Ga", "Ga", "As", "As", "As", "As", "As", "As", "In", "In", "In", "In", "In", "In", "As", "As", "As", "As", "As", "As", "Ga", "Ga", "Ga", "Ga", "Ga", "Ga", "As", "As", "As", "As", "As", "As", "In", "In", "In", "In", "In", "In", "As", "As", "As", "As", "As", "As", "Ga", "Ga", "Ga", "Ga", "Ga", "Ga", "As", "As", "As", "As", "As", "As", "In", "In", "In", "In", "In", "In", "As", "As", "As", "As", "As", "As", "Ga", "Ga", "Ga", "Ga", "Ga", "As", "Ga", "As", "As", "As", "As", "As", "Zr", "Zr", "Zr", "Zr", "Zr", "Zr", "Zr", "Zr", "Zr", "Zr", "Si", "Si", "Si", "Si", "Si", "Si", "Si", "Si", "Si", "Si", "Zr", "Zr", "Zr", "Zr", "Zr", "Zr", "Zr", "Zr", "Zr", "Zr", "Si", "Si", "Si", "Si", "Si", "Si", "Si", "Si", "Si", "Si", "Zr", "Zr", "Zr", "Zr", "Zr", "Zr", "Zr", "Zr", "Zr", "Zr"], "cartesian_positions_angstrom": [[-4.366, 4.587, -16.041], [-3.549, 11.23, -16.061], [-1.046, 6.255, -15.988], [-6.883, 9.566, -16.05], [2.278, 7.915, -16.003], [-1.218, 10.765, -15.384], [-2.044, 4.096, -15.346], [-3.705, 15.73, -15.371], [-4.58, 9.092, -15.371], [1.29, 5.778, -15.358], [-3.39, 6.706, -14.586], [-2.498, 13.317, -14.626], [-5.859, 11.661, -14.634], [-0.007, 8.345, -14.516], [-0.827, 1.683, -14.538], [-2.95, 10.048, -13.485], [-3.734, 3.372, -13.368], [-5.36, 14.944, -13.405], [-6.311, 8.354, -13.387], [-0.4, 4.974, -13.404], [-1.843, 7.584, -12.634], [-4.977, 5.759, -12.573], [-7.47, 10.879, -12.622], [-4.218, 12.472, -12.692], [1.709, 9.119, -12.461], [-1.976, 4.39, -11.344], [-0.678, 9.446, -11.185], [-3.119, 14.885, -11.09], [1.812, 6.147, -10.651], [-4.319, 4.383, -10.238], [-2.728, 11.477, -10.776], [-6.12, 9.574, -10.521], [-2.142, 6.777, -9.965], [-1.896, 2.095, -10.065], [0.051, 6.263, -8.631], [-0.055, 10.357, -8.656], [-4.45, 6.383, -8.619], [-4.39, 14.525, -8.768], [-4.208, 10.408, -8.784], [0.246, 1.948, -8.676], [0.007, 12.53, -7.192], [-4.15, 8.448, -7.26], [-4.213, 12.458, -7.403], [-0.002, -0.091, -7.325], [0.058, 4.1, -7.334], [0.074, 8.273, -7.2], [-2.126, 12.458, -5.949], [-6.24, 8.307, -5.917], [2.091, 4.156, -5.92], [2.134, 8.318, -5.888], [-2.034, 4.145, -5.945], [-2.06, 8.318, -5.929], [-2.077, 10.385, -4.323], [-2.077, 14.54, -4.323], [-6.231, 10.385, -4.323], [2.077, 6.231, -4.323], [2.077, 10.385, -4.323], [-2.077, 6.231, -4.323], [0.0, 10.385, -2.726], [-4.154, 6.231, -2.726], [-4.154, 10.385, -2.726], [-4.154, 14.54, -2.726], [0.0, 2.077, -2.726], [0.0, 6.231, -2.726], [0.0, 12.462, -1.363], [-4.154, 8.308, -1.363], [-4.154, 12.462, -1.363], [0.0, 0.0, -1.363], [0.0, 4.154, -1.363], [0.0, 8.308, -1.363], [-2.077, 12.462, 0.0], [-6.231, 8.308, 0.0], [2.077, 4.154, 0.0], [2.077, 8.308, 0.0], [-2.077, 4.154, 0.0], [-2.077, 8.308, 0.0], [-2.077, 10.385, 1.597], [-2.077, 14.54, 1.597], [-6.231, 10.385, 1.597], [2.077, 6.231, 1.597], [2.077, 10.385, 1.597], [-2.077, 6.231, 1.597], [0.0, 10.385, 3.195], [-4.154, 6.231, 3.195], [-4.154, 10.385, 3.195], [-4.154, 14.54, 3.195], [0.0, 2.077, 3.195], [0.0, 6.231, 3.195], [0.0, 12.462, 4.557], [-4.154, 8.308, 4.557], [-4.154, 12.462, 4.557], [0.0, 0.0, 4.557], [0.0, 4.154, 4.557], [0.0, 8.308, 4.557], [-2.095, 12.497, 5.996], [-6.219, 8.236, 5.837], [2.1, 4.165, 5.951], [2.092, 8.302, 5.937], [-2.087, 4.164, 5.899], [-2.108, 8.314, 5.937], [-6.459, 10.28, 7.387], [1.861, 10.418, 7.501], [-1.868, 6.213, 7.512], [-2.325, 10.384, 7.566], [2.32, 6.242, 7.596], [-6.046, 6.313, 7.609], [-0.171, 2.142, 9.01], [0.201, 6.358, 9.12], [-0.243, 10.211, 9.107], [-4.519, 10.058, 9.13], [-3.902, 14.973, 9.246], [-3.893, 6.045, 9.211], [0.612, 4.152, 10.102], [-0.464, 12.254, 10.42], [-4.139, 8.098, 10.562], [3.746, 8.652, 10.758], [0.314, 8.344, 10.768], [-5.465, 11.524, 10.868], [-3.018, 13.679, 11.163], [-6.051, 7.738, 12.087], [-2.552, 9.236, 12.133], [0.714, 11.09, 12.336], [3.049, 6.095, 12.33], [-0.208, 4.424, 12.356], [-7.196, 10.228, 12.983], [1.947, 8.562, 13.037], [-4.825, 5.11, 13.06], [-3.918, 11.769, 13.065], [-1.319, 6.892, 13.094], [-4.314, 8.47, 14.138], [-3.456, 15.106, 14.185], [-1.004, 10.164, 14.212], [-1.812, 3.532, 14.265], [1.53, 5.18, 14.268], [-3.109, 6.106, 14.955], [-0.583, 1.136, 14.99], [-5.61, 11.066, 15.006], [0.247, 7.782, 15.023], [-2.291, 12.704, 15.047], [-6.594, 8.919, 15.65], [-3.28, 10.548, 15.668], [2.563, 7.3, 15.676], [0.034, 12.267, 15.682], [-0.786, 5.65, 15.686], [-4.539, 13.117, 16.58], [1.289, 9.813, 16.575], [-5.38, 6.488, 16.555], [0.449, 3.168, 16.589], [-2.048, 8.133, 16.566], [-4.968, 9.803, 17.663], [0.872, 6.499, 17.677], [-1.645, 11.465, 17.661], [-4.122, 16.47, 17.667], [-2.469, 4.836, 17.673], [-6.171, 12.231, 18.574], [-0.348, 8.912, 18.56], [-2.852, 13.898, 18.563], [-1.183, 2.272, 18.575], [-3.68, 7.247, 18.551], [-2.695, 9.426, 19.154], [-5.182, 14.412, 19.172], [0.632, 11.092, 19.162], [-6.015, 7.764, 19.168], [-0.196, 4.452, 19.181], [-3.911, 11.84, 20.056], [1.926, 8.527, 20.074], [-4.739, 5.197, 20.044], [-7.23, 10.192, 20.085], [-1.403, 6.866, 20.052], [-4.315, 8.539, 21.141], [1.512, 5.194, 21.177], [-1.004, 10.196, 21.134], [-3.49, 15.184, 21.158], [-1.834, 3.538, 21.175]]}}, {"contact_face": "(011)", "contact_strains_percent": [0.6, -6.3], "area_angstrom2": 86.3, "formula": "As46Ga20In20Si32Zr43", "electron_barrier_eV": -0.22, "hole_barrier_eV": 0.73, "interface_energy_J_per_m2": 0.37, "rough_electron_barriers_at_the_semiconductors_upper_and_lower_faces_from_the_field_in_its_middle_eV": [-0.3, -0.13], "k_mesh": [4, 4, 1], "largest_force_eV_per_angstrom": 0.087, "relaxation_settled": true, "thickest_mixed_layer_angstrom": 1.7, "contact_atoms": 75, "contact_atoms_over_3.6_angstrom_from_the_semiconductors": 53, "structure_from_the_learned_potential": {"lattice_angstrom": [[4.154, 8.308, 0.0], [-8.308, 4.154, 0.0], [2.699, 0.983, 40.42]], "species": ["Zr", "Zr", "Zr", "Zr", "Si", "Si", "Si", "Si", "Si", "Si", "Si", "Si", "Zr", "Zr", "Zr", "Zr", "Zr", "Zr", "Zr", "Zr", "As", "As", "As", "As", "As", "Zr", "In", "In", "Zr", "In", "In", "In", "As", "As", "As", "As", "As", "Ga", "Ga", "Ga", "Ga", "Ga", "As", "As", "As", "As", "As", "In", "In", "In", "In", "In", "As", "As", "As", "As", "As", "Ga", "Ga", "Ga", "Ga", "Ga", "As", "As", "As", "As", "As", "In", "In", "In", "In", "In", "As", "As", "As", "As", "As", "Ga", "Ga", "Ga", "Ga", "Ga", "As", "As", "As", "As", "As", "In", "In", "In", "In", "In", "As", "As", "As", "As", "As", "Ga", "Ga", "Ga", "Ga", "Ga", "Zr", "As", "As", "As", "As", "As", "As", "Zr", "Zr", "Zr", "Zr", "Zr", "Zr", "Zr", "Zr", "Si", "Si", "Si", "Si", "Si", "Si", "Si", "Si", "Zr", "Zr", "Zr", "Zr", "Zr", "Zr", "Zr", "Zr", "Si", "Si", "Si", "Si", "Si", "Si", "Si", "Si", "Zr", "Zr", "Zr", "Zr", "Zr", "Zr", "Zr", "Zr", "Si", "Si", "Si", "Si", "Si", "Si", "Si", "Si", "Zr", "Zr", "Zr", "Zr"], "cartesian_positions_angstrom": [[-0.06, 5.539, -16.667], [-4.908, 9.794, -16.658], [-6.276, 3.477, -16.632], [-2.854, 3.547, -16.621], [-4.698, 5.536, -15.831], [-2.433, 9.13, -15.83], [1.554, 7.553, -15.834], [-0.353, 2.872, -15.789], [-6.661, 8.267, -15.189], [-4.472, 11.983, -15.104], [-2.344, 5.718, -15.063], [-4.621, 2.024, -14.994], [-6.94, 5.644, -14.232], [-4.194, 7.642, -14.232], [-2.139, 1.369, -14.211], [-0.762, 7.709, -14.289], [-2.916, 10.581, -13.577], [-4.075, 4.199, -13.624], [-0.601, 4.329, -13.553], [2.17, 6.162, -13.52], [-6.427, 7.725, -12.43], [-2.375, 8.293, -12.215], [0.94, 7.995, -12.147], [-6.069, 4.195, -11.866], [-2.284, 3.064, -11.982], [-0.449, 10.115, -11.508], [-4.564, 11.884, -11.319], [-1.852, 5.886, -10.894], [-4.386, 8.66, -10.693], [1.534, 5.87, -10.1], [-6.325, 6.246, -10.088], [-1.89, 1.423, -9.882], [-3.942, 6.313, -8.964], [-3.977, 10.415, -8.758], [-0.152, 10.297, -8.796], [-0.421, 6.283, -8.535], [0.061, 2.153, -8.394], [-4.116, 4.121, -7.459], [-4.11, 8.328, -7.362], [0.058, -0.044, -7.23], [-0.021, 4.271, -7.148], [-0.042, 8.366, -7.253], [-6.147, 4.145, -5.961], [2.134, 4.166, -5.942], [2.08, 8.296, -5.938], [-2.14, 4.156, -5.922], [-2.102, 8.315, -5.911], [-2.077, 10.385, -4.323], [-6.231, 6.231, -4.323], [2.077, 6.231, -4.323], [-2.077, 2.077, -4.323], [-2.077, 6.231, -4.323], [-4.154, 2.077, -2.726], [-4.154, 6.231, -2.726], [-4.154, 10.385, -2.726], [0.0, 2.077, -2.726], [0.0, 6.231, -2.726], [-4.154, 4.154, -1.363], [-4.154, 8.308, -1.363], [0.0, 0.0, -1.363], [0.0, 4.154, -1.363], [0.0, 8.308, -1.363], [-6.231, 4.154, 0.0], [2.077, 4.154, 0.0], [2.077, 8.308, 0.0], [-2.077, 4.154, 0.0], [-2.077, 8.308, 0.0], [-2.077, 10.385, 1.597], [-6.231, 6.231, 1.597], [2.077, 6.231, 1.597], [-2.077, 2.077, 1.597], [-2.077, 6.231, 1.597], [-4.154, 2.077, 3.195], [-4.154, 6.231, 3.195], [-4.154, 10.385, 3.195], [0.0, 2.077, 3.195], [0.0, 6.231, 3.195], [-4.154, 4.154, 4.557], [-4.154, 8.308, 4.557], [0.0, 0.0, 4.557], [0.0, 4.154, 4.557], [0.0, 8.308, 4.557], [-6.232, 4.111, 5.956], [2.083, 4.142, 5.967], [2.09, 8.29, 5.926], [-2.085, 4.159, 5.913], [-2.087, 8.314, 5.922], [-2.131, 6.236, 7.482], [-2.042, 2.074, 7.474], [-6.111, 6.18, 7.531], [2.052, 6.245, 7.555], [-2.159, 10.341, 7.577], [0.07, 2.317, 9.031], [0.036, 10.352, 9.057], [-0.094, 6.39, 9.105], [-4.234, 10.351, 9.208], [-4.093, 6.169, 9.239], [0.169, 4.385, 10.392], [-3.926, 4.015, 10.437], [-0.123, 8.4, 10.492], [-4.28, 8.263, 10.56], [-0.275, 1.574, 11.283], [-3.877, 11.354, 11.722], [-1.822, 3.563, 11.788], [-2.21, 9.206, 11.852], [1.808, 7.873, 11.981], [-5.585, 4.055, 12.202], [1.889, 4.199, 12.226], [-2.064, 6.084, 12.811], [-3.938, 7.892, 13.541], [-0.372, 8.003, 13.598], [-6.701, 5.927, 13.639], [-1.654, 1.606, 13.655], [-3.752, 4.388, 14.218], [2.41, 6.392, 14.23], [-0.329, 4.499, 14.252], [-2.33, 10.632, 14.305], [-0.043, 0.064, 15.063], [0.146, 10.1, 15.114], [-2.179, 6.457, 15.184], [-6.159, 7.997, 15.233], [0.188, 6.604, 15.844], [-4.166, 9.229, 15.876], [-6.054, 4.519, 15.866], [-2.067, 3.033, 15.878], [1.796, 8.639, 16.682], [0.4, 2.294, 16.689], [-4.454, 6.55, 16.692], [-1.637, 8.581, 16.701], [-4.412, 3.116, 17.463], [1.813, 5.204, 17.505], [-1.612, 5.117, 17.473], [-3.699, 11.338, 17.471], [-3.99, 8.675, 18.292], [-1.919, 2.447, 18.295], [-0.02, 7.154, 18.292], [-6.251, 5.063, 18.289], [0.064, 3.699, 19.018], [-2.017, 9.94, 19.026], [-3.913, 5.243, 19.024], [2.314, 7.341, 19.026], [0.479, 9.281, 19.849], [-5.748, 7.194, 19.854], [-2.314, 7.272, 19.853], [-0.234, 1.048, 19.853], [-2.282, 3.822, 20.615], [-4.369, 10.057, 20.607], [0.509, 5.828, 20.613], [-5.724, 3.744, 20.614], [-1.866, 9.396, 21.439], [0.207, 3.173, 21.445], [2.111, 7.864, 21.443], [-4.12, 5.758, 21.44], [2.18, 4.418, 22.168], [-4.033, 2.347, 22.175], [-1.777, 5.949, 22.178], [-3.865, 12.187, 22.172], [-1.537, 1.686, 23.018], [-3.631, 7.894, 22.96], [-0.184, 7.992, 22.996], [-6.424, 5.917, 22.989]]}, "structure_relaxed_in_r2scan": {"lattice_angstrom": [[4.154, 8.308, 0.0], [-8.308, 4.154, 0.0], [2.721, 0.99, 40.473]], "species": ["Zr", "Zr", "Zr", "Zr", "Si", "Si", "Si", "Si", "Si", "Si", "Si", "Si", "Zr", "Zr", "Zr", "Zr", "Zr", "Zr", "Zr", "Zr", "As", "As", "As", "As", "As", "Zr", "In", "In", "Zr", "In", "In", "In", "As", "As", "As", "As", "As", "Ga", "Ga", "Ga", "Ga", "Ga", "As", "As", "As", "As", "As", "In", "In", "In", "In", "In", "As", "As", "As", "As", "As", "Ga", "Ga", "Ga", "Ga", "Ga", "As", "As", "As", "As", "As", "In", "In", "In", "In", "In", "As", "As", "As", "As", "As", "Ga", "Ga", "Ga", "Ga", "Ga", "As", "As", "As", "As", "As", "In", "In", "In", "In", "In", "As", "As", "As", "As", "As", "Ga", "Ga", "Ga", "Ga", "Ga", "Zr", "As", "As", "As", "As", "As", "As", "Zr", "Zr", "Zr", "Zr", "Zr", "Zr", "Zr", "Zr", "Si", "Si", "Si", "Si", "Si", "Si", "Si", "Si", "Zr", "Zr", "Zr", "Zr", "Zr", "Zr", "Zr", "Zr", "Si", "Si", "Si", "Si", "Si", "Si", "Si", "Si", "Zr", "Zr", "Zr", "Zr", "Zr", "Zr", "Zr", "Zr", "Si", "Si", "Si", "Si", "Si", "Si", "Si", "Si", "Zr", "Zr", "Zr", "Zr"], "cartesian_positions_angstrom": [[-0.076, 5.546, -16.677], [-4.933, 9.778, -16.681], [-6.296, 3.498, -16.661], [-2.854, 3.543, -16.653], [-4.692, 5.532, -15.85], [-2.464, 9.147, -15.848], [1.546, 7.539, -15.846], [-0.379, 2.86, -15.794], [-6.666, 8.263, -15.188], [-4.474, 11.983, -15.114], [-2.37, 5.722, -15.084], [-4.647, 2.038, -15.062], [-6.937, 5.624, -14.271], [-4.197, 7.659, -14.216], [-2.179, 1.351, -14.265], [-0.778, 7.724, -14.337], [-2.909, 10.585, -13.566], [-4.078, 4.187, -13.633], [-0.642, 4.338, -13.562], [2.158, 6.18, -13.527], [-6.478, 7.725, -12.472], [-2.371, 8.267, -12.214], [0.852, 7.972, -12.16], [-6.045, 4.205, -11.86], [-2.295, 2.957, -12.047], [-0.476, 10.105, -11.47], [-4.561, 11.881, -11.334], [-1.819, 5.846, -10.866], [-4.44, 8.696, -10.767], [1.563, 5.978, -10.075], [-6.32, 6.251, -10.097], [-1.892, 1.387, -9.865], [-3.943, 6.302, -8.923], [-3.905, 10.369, -8.73], [-0.146, 10.297, -8.763], [-0.392, 6.281, -8.479], [0.064, 2.164, -8.378], [-4.125, 4.119, -7.456], [-4.078, 8.312, -7.36], [0.058, -0.056, -7.238], [0.014, 4.262, -7.121], [-0.023, 8.366, -7.236], [-6.151, 4.147, -5.944], [2.162, 4.165, -5.917], [2.089, 8.303, -5.92], [-2.133, 4.157, -5.913], [-2.084, 8.313, -5.885], [-2.077, 10.385, -4.323], [-6.231, 6.231, -4.323], [2.077, 6.231, -4.323], [-2.077, 2.077, -4.323], [-2.077, 6.231, -4.323], [-4.154, 2.077, -2.726], [-4.154, 6.231, -2.726], [-4.154, 10.385, -2.726], [0.0, 2.077, -2.726], [0.0, 6.231, -2.726], [-4.154, 4.154, -1.363], [-4.154, 8.308, -1.363], [0.0, 0.0, -1.363], [0.0, 4.154, -1.363], [0.0, 8.308, -1.363], [-6.231, 4.154, 0.0], [2.077, 4.154, 0.0], [2.077, 8.308, 0.0], [-2.077, 4.154, 0.0], [-2.077, 8.308, 0.0], [-2.077, 10.385, 1.597], [-6.231, 6.231, 1.597], [2.077, 6.231, 1.597], [-2.077, 2.077, 1.597], [-2.077, 6.231, 1.597], [-4.154, 2.077, 3.195], [-4.154, 6.231, 3.195], [-4.154, 10.385, 3.195], [0.0, 2.077, 3.195], [0.0, 6.231, 3.195], [-4.154, 4.154, 4.557], [-4.154, 8.308, 4.557], [0.0, 0.0, 4.557], [0.0, 4.154, 4.557], [0.0, 8.308, 4.557], [-6.229, 4.106, 5.937], [2.084, 4.142, 5.948], [2.09, 8.29, 5.911], [-2.085, 4.158, 5.897], [-2.085, 8.315, 5.909], [-2.128, 6.233, 7.484], [-2.047, 2.077, 7.471], [-6.098, 6.175, 7.53], [2.057, 6.24, 7.55], [-2.15, 10.341, 7.576], [0.074, 2.325, 8.998], [0.038, 10.345, 9.051], [-0.081, 6.404, 9.087], [-4.224, 10.342, 9.18], [-4.084, 6.159, 9.237], [0.199, 4.386, 10.387], [-3.902, 4.005, 10.458], [-0.125, 8.4, 10.519], [-4.266, 8.266, 10.553], [-0.328, 1.543, 11.253], [-3.857, 11.382, 11.699], [-1.796, 3.538, 11.77], [-2.195, 9.26, 11.832], [1.828, 7.841, 11.972], [-5.553, 4.068, 12.216], [1.882, 4.204, 12.256], [-2.076, 6.097, 12.764], [-3.964, 7.895, 13.521], [-0.392, 8.014, 13.544], [-6.731, 5.937, 13.627], [-1.672, 1.59, 13.65], [-3.778, 4.409, 14.241], [2.411, 6.402, 14.227], [-0.365, 4.495, 14.225], [-2.331, 10.643, 14.288], [-0.055, 0.064, 15.071], [0.134, 10.09, 15.113], [-2.206, 6.461, 15.172], [-6.18, 8.007, 15.207], [0.18, 6.608, 15.825], [-4.168, 9.227, 15.852], [-6.066, 4.531, 15.85], [-2.077, 3.026, 15.87], [1.784, 8.632, 16.673], [0.384, 2.304, 16.676], [-4.476, 6.551, 16.684], [-1.649, 8.596, 16.686], [-4.422, 3.111, 17.456], [1.807, 5.197, 17.499], [-1.619, 5.135, 17.451], [-3.714, 11.334, 17.471], [-3.995, 8.675, 18.288], [-1.933, 2.457, 18.297], [-0.032, 7.164, 18.289], [-6.266, 5.054, 18.292], [0.057, 3.708, 19.02], [-2.014, 9.942, 19.031], [-3.909, 5.25, 19.02], [2.307, 7.339, 19.03], [0.477, 9.297, 19.861], [-5.758, 7.206, 19.847], [-2.311, 7.27, 19.864], [-0.242, 1.039, 19.848], [-2.276, 3.819, 20.634], [-4.357, 10.048, 20.629], [0.508, 5.843, 20.621], [-5.728, 3.759, 20.634], [-1.862, 9.397, 21.461], [0.209, 3.169, 21.462], [2.112, 7.859, 21.463], [-4.124, 5.77, 21.45], [2.188, 4.421, 22.196], [-4.027, 2.354, 22.194], [-1.771, 5.963, 22.196], [-3.861, 12.195, 22.188], [-1.537, 1.689, 23.038], [-3.625, 7.906, 23.002], [-0.166, 7.991, 23.029], [-6.417, 5.914, 23.016]]}}], "notes_on_the_results": {"notes": ["in cells 1 and 2 the two interfaces together are rich in the semiconductor's anions, as the search could choose among a face's endings and add atoms; a real contact with fewer to draw on could have another barrier", "at electron barriers under 0.17 eV the Fermi level is inside r²SCAN's own conduction band, whose electrons may hold the barrier up", "in all of its cells the two crystals have mixed, so the interface isn't abrupt: the barrier there is that of the mixed layer found, and not of the contact's own crystal and face, and the interface energy includes the heat of that reaction, as far as this thin cell and short search let it go", "the search could add or remove atoms at the chemical potentials given, as if from a reservoir, and the interface energy includes what that gained; had the two crystals been their only source, with pure elements left over or the alloy's proportions shifted, the same cells would give 1.61 J/m², or less if those elements reacted in turn", "along (001) this ordered alloy is a stack of pure planes, and the search tried only three of each face's four endings, so which parent compound's layer meets the contact, and a surplus of up to a plane, may come from that limit or from only a slight preference", "the calculated gap is 0.2 to 0.4 eV narrower than the measured one"]}, "run_times": ["structure search with the learned potential PET-MAD, 2 runs (161 to 174 atoms): 582 to 967 s each on 16 vCPUs (AMD EPYC).", "r²SCAN relaxation in our DFT code, 2 runs (161 to 174 atoms): 173 to 274 s each on 16 vCPUs (AMD EPYC).", "r²SCAN single point in our DFT code (174 atoms): 265 s on 60 vCPUs (Intel Xeon).", "r²SCAN single point in our DFT code (161 atoms): 211 s on 60 vCPUs (Intel Xeon)."]}